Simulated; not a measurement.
{"formula": "CoPd3In2Se6", "space_group": "P-3m1", "property": "Bader charges", "method": {"name": "r²SCAN, with Bader's analysis of the density", "program": "our DFT code", "known_error": "In our tests on over 100 crystals, our DFT code's and VASP's mean charges of an element differed by 0.01 e in the median, and by about 0.3 e at most, in perchlorates, where our DFT code's match a calculation with all the electrons."}, "notes": ["A Bader charge is not an oxidation state: in a salt it's usually smaller, and in an alloy it also counts how the atoms share the space.", "Our own script averages the atoms' charges, and gives any maximum of the density on a bond between two like atoms of a non-metal or metalloid to those atoms.", "Electrons between the atoms, as in an electride, count as an atom's unless the density has a maximum there."], "values": {"mean_charges_e": {"Co": 0.61, "Pd": 0.03, "In": 0.8, "Se": -0.38}, "mean_basin_volumes_Å3": {"Co": 10.8, "Pd": 17.5, "In": 21.3, "Se": 23.4}}, "structure": {"cell": {"a": 7.297, "c": 5.335}, "sites": [["Co", "1a", 0, 0, 0], ["Pd", "3e", 0.5, 0, 0], ["In", "2d", "1/3", "2/3", 0.3583], ["Se", "6i", 0.1639, 0.8361, 0.7603]], "relaxed_in": "r²SCAN", "starting_structure": "a calculated one, made by putting other elements into a structure from the Materials Project or the Crystallography Open Database and relaxing it with the learned potential PET-OMat"}, "ground_state": {"method": "r²SCAN", "program": "our DFT code", "energy_above_hull_meV_per_atom": 58, "magnetic_order": "none"}, "run_times": {"this_property": ["Our DFT code, r²SCAN single point with Bader charges (12 atoms, 432 k-points): 39 s on 4 vCPUs (Intel Xeon)."]}}